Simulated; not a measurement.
{"formula": "AlRhO2", "space_group": "P6_3/mmc", "property": "relaxed structure and formation energy", "method": {"name": "r²SCAN", "program": "dft", "known_error": "On oxides and halides in our tests, it missed measured formation enthalpies by 0.07 eV per atom and volumes by 1% on average. Its competing phases and elements may have used any of our builds. Put on one zero, their energies agreed within 0.13 meV per atom in nine of ten, but about one magnetic run in fifty ended in another state."}, "notes": ["A learned potential took the relaxation's first steps, and DFT finished it. No distortion of lower symmetry was looked for, except any that an order of spins or orbitals brings, so the crystal may be unstable against one.", "The hull is built from a list of measured and predicted phases of these elements, in the same method. Most of those were relaxed by a learned potential and then loosely by DFT, which in a few left the potential's cell as it was.", "In our tests the cohesive energies of 22 transition metals missed by 0.4 eV per atom on average, and a compound carries its elements' errors in proportion.", "The states at the Fermi level are averaged over about 0.1 eV.", "The formation energy is relative to fcc Al, fcc Rh and O₂ molecules.", "Our list of phases has no other structure of this formula, so none was compared.", "Without a U, r²SCAN can turn an insulating oxide or halide with moments into a metal.", "r²SCAN can give a metal moments that are too large, or that the real one lacks, and can choose the wrong order."], "caution": "Some of these results are doubtful; see the notes after them.", "structure": {"cell": {"a": 2.775, "c": 12.056}, "sites": [["Al", "2a", 0, 0, 0], ["Rh", "2c", "1/3", "2/3", 0.25], ["O", "4f", "1/3", "2/3", 0.081]], "relaxed_in": "r²SCAN", "before_relaxation": {"source": "a calculated one from the Alexandria database", "space_group": "P6_3/mmc", "cell": {"a": 2.814, "c": 12.165}, "sites": [["Al", "2a", 0, 0, 0], ["Rh", "2c", "1/3", "2/3", 0.25], ["O", "4f", "1/3", "2/3", 0.0808]]}}, "values": {"formation_energy_eV_per_atom": -2.167, "energy_above_hull_meV_per_atom": 95, "cohesive_energy_eV_per_atom": 5.85, "band_gap_eV": 0.0, "states_at_fermi_level_per_eV_per_atom": 0.46, "unenhanced_sommerfeld_coefficient_mJ_per_K2_per_mol_of_atoms": 1.07, "density_g_per_cm3": 6.68, "volume_Å3_per_atom": 10.05, "magnetic_order": "ferromagnetic", "kind_of_order_is_decided_in_this_method": false, "net_moment_μB_per_formula_unit": 0.35, "dimensions_of_bonding": 3, "is_polar": false, "nearest_neighbours_Å": {"Al–O": 1.88, "Rh–O": 2.04}, "neighbours": {"Al": "6 O at 1.88 Å [AlO₆ octahedron, angles 85 to 95°]", "Rh": "2 O at 2.04 Å (180° apart) and 6 Rh at 2.78 Å", "O": "3 Al at 1.88 Å and 1 Rh at 2.04 Å"}, "shortest_distances_of_other_pairs_Å": {"Al–Al": 2.78, "Al–Rh": 3.41}, "lowest_mixture_of_other_formulas": [{"formula": "Al2O3", "space_group": "R-3c", "share_of_atoms": 0.417, "formation_energy_eV_per_atom": -3.308, "structure_is_from": "the Materials Project"}, {"formula": "AlRhO3", "space_group": "P6_3/mmc", "share_of_atoms": 0.417, "formation_energy_eV_per_atom": -2.119, "structure_is_from": "our own calculations"}, {"formula": "Rh", "share_of_atoms": 0.167}], "energy_above_that_mixture_meV_per_atom": 95}, "notes_on_the_results": {"notes": ["Through its 6 O, Al shares edges with 6 Al. That count leaves out Rh.", "The magnetic order is undecided, since the lowest states are too close to rank with confidence."]}, "run_times": {"relaxation_and_ground_state": ["The learned potential PET-MAD, first guess at the structure, which DFT may not use (8 atoms): 13 s on 4 vCPUs (AMD EPYC).", "r²SCAN single point, 18 runs: from 6 s (8 atoms, 128 k-points, spin-polarised) to 30 s (16 atoms, 100 k-points, spin-polarised, light settings) on 4 vCPUs (AMD EPYC), summing to 3.7 min.", "r²SCAN single point, 3 runs (spin-polarised): from 10 s (16 atoms, 288 k-points, light settings) to 13 s (32 atoms, 108 k-points, light settings) on 16 vCPUs (AMD EPYC), summing to 33 s.", "r²SCAN relaxation, 3 runs (spin-polarised): from 9 s (8 atoms, 1,296 k-points, 5 steps) to 15 s (16 atoms, 648 k-points, 5 steps) on 16 vCPUs (AMD EPYC), summing to 34 s.", "r²SCAN single point with band energies (8 atoms, 1,296 k-points, bands at 244 k-points, spin-polarised): 11 s on 16 vCPUs (AMD EPYC).", "Together these used 36 vCPU-minutes."]}}